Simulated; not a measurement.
{"formula": "Sr2Pt4AuGe3", "space_group": "P-4m2", "property": "electric field gradients and quadrupole couplings", "method": {"name": "r²SCAN", "program": "dft", "known_error": "These runs use's own PAW data, which differ from the ground state's."}, "notes": ["The gradients are for atoms at rest. Vzz is the tensor's principal value of largest size. A coupling is the size of eQVzz/h, for the isotope's tabulated quadrupole moment Q (Stone, IAEA, INDC(NDS)-0833, 2021). A site's number counts its element's sites in the structure's order.", "Spin–orbit coupling is left out, which can move the gradients at and beside Pt and Au. In our tests it moved some heavy elements' by next to nothing, and Bi's in Bi₂Se₃ by over half."], "structure": {"cell": {"a": 4.453, "c": 10.181}, "sites": [["Sr", "2g", 0, 0.5, 0.2544], ["Pt", "1a", 0, 0, 0], ["Pt", "1b", 0.5, 0.5, 0], ["Pt", "2g", 0, 0.5, 0.6437], ["Au", "1c", 0.5, 0.5, 0.5], ["Ge", "1d", 0, 0, 0.5], ["Ge", "2g", 0, 0.5, 0.8814]], "relaxed_in": "r²SCAN", "starting_structure": "a calculated one from the Alexandria database"}, "values": {"sites": {"Sr": {"Vzz_1e21_V_per_m2": 1.41, "asymmetry": 0.08, "isotope": "87Sr", "quadrupole_coupling_size_MHz": 10.4, "highest_NQR_line_MHz": 1.74}, "Pt1": {"Vzz_1e21_V_per_m2": 14.0, "asymmetry": 0.0}, "Pt2": {"Vzz_1e21_V_per_m2": 14.3, "asymmetry": 0.0}, "Pt3": {"Vzz_1e21_V_per_m2": -7.36, "asymmetry": 0.39}, "Au": {"Vzz_1e21_V_per_m2": 5.21, "asymmetry": 0.0, "Vzz_axis": "along c", "isotope": "197Au", "quadrupole_coupling_size_MHz": 68.9, "highest_NQR_line_MHz": 34.4}, "Ge1": {"Vzz_1e21_V_per_m2": -6.96, "asymmetry": 0.0, "isotope": "73Ge", "quadrupole_coupling_size_MHz": 33.0, "highest_NQR_line_MHz": 5.5}, "Ge2": {"Vzz_1e21_V_per_m2": -4.71, "asymmetry": 0.16, "isotope": "73Ge", "quadrupole_coupling_size_MHz": 22.3, "highest_NQR_line_MHz": 3.71}}}, "ground_state": {"method": "r²SCAN", "program": "dft", "energy_above_hull_meV_per_atom": 48, "magnetic_order": "none"}, "notes_on_the_results": {"notes": ["By Löwdin's projections in the DFT code, Au's d orbitals hold 9.67 electrons, and dxy + dx²−y² − (dxz + dyz)/2 − dz² is −0.02, with z along the axis of Vzz. These counts move charge from anions to cations, so they compare only between sites with like neighbours, and to about 0.03 electron. A positive imbalance makes Vzz more positive, but uneven p orbitals, which aren't counted, often outweigh it.", "The gradient at Pt1, Pt2 and Pt3 is what is left of large parts that cancel.", "The gradient at Au is less sure than the known error says. Those of linear gold(I) were 11 to 38% too small, and those of square-planar gold(III) up to 1.9 mm/s off, most of all where the measured one is near zero.", "At Sr, Pt1, Pt2, Pt3, Ge1 and Ge2, a coarser mesh of k-points may change the gradient by up to a quarter, or by 0.04 × 10²¹ V/m² where it is small.", "We haven't compared a gradient at Pt1, Pt2 and Pt3 with measurement, so the known error doesn't cover it."]}, "run_times": {"this_property": ["r²SCAN single point with electric field gradients (10 atoms, 1,960 k-points): 3.1 min on 4 vCPUs (Intel Xeon).", "r²SCAN single point with electric field gradients on a coarser k-mesh as a check (10 atoms, 968 k-points): 48 s on 4 vCPUs (Intel Xeon).", "r²SCAN single point (10 atoms, 432 k-points): 46 s on 4 vCPUs (AMD EPYC).", "Together these used 19 vCPU-minutes."]}}